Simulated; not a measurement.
{"formula": "Pt4GaAl3", "space_group": "R3", "property": "relaxed structure and formation energy", "method": {"name": "r²SCAN", "program": "our DFT code", "known_error": "On alloys and other crystals with few anions or none in our tests, it missed measured formation enthalpies by 0.05 eV per atom and volumes by 1.5% on average. Its competing phases and elements may have used any of our builds. Put on one zero, their energies agreed within 0.13 meV per atom in nine of ten, but about one magnetic run in fifty ended in another state."}, "notes": ["A learned potential took the relaxation's first steps, and DFT finished it. No distortion of lower symmetry was looked for, except any that an order of spins or orbitals brings, so the crystal may be unstable against one.", "The values with spin–orbit coupling rest on a further run, with no atom moved. All the others leave it out. In our tests on six compounds, our DFT code and VASP differed by 0.01 eV per atom on average in the coupling's effect on the formation energy.", "The hull is built from a list of measured and predicted phases of these elements, in the same method. Most of those were relaxed by a learned potential and then loosely by DFT, which in a few left the potential's cell as it was.", "In our tests the cohesive energies of 22 transition metals missed by 0.4 eV per atom on average, and a compound carries its elements' errors in proportion.", "The states at the Fermi level are averaged over about 0.1 eV.", "A label such as Pt1 counts that element's sites, in the structure's order.", "The formation energy is relative to fcc Pt, α-Ga and fcc Al.", "Our list of phases has no other structure of this formula, so none was compared."], "structure": {"cell": {"a": 6.91, "c": 8.473}, "sites": [["Pt", "3a", 0, 0, 0], ["Pt", "9b", 0.0374, 0.7689, 0.4599], ["Ga", "3a", 0, 0, 0.6889], ["Al", "9b", 0.1054, 0.3972, 0.8968]], "relaxed_in": "r²SCAN", "before_relaxation": {"source": "a calculated one from the Open Quantum Materials Database", "space_group": "R3", "cell": {"a": 6.966, "c": 8.549}, "sites": [["Pt", "3a", 0, 0, 0], ["Pt", "9b", 0.0363, 0.7681, 0.4588], ["Ga", "3a", 0, 0, 0.6881], ["Al", "9b", 0.1054, 0.3967, 0.8962]]}}, "values": {"formation_energy_eV_per_atom": -0.999, "energy_above_hull_meV_per_atom": 10, "cohesive_energy_eV_per_atom": 5.54, "band_gap_eV": 0.0, "states_at_fermi_level_per_eV_per_atom": 0.17, "unenhanced_sommerfeld_coefficient_mJ_per_K2_per_mol_of_atoms": 0.4, "density_g_per_cm3": 13.24, "volume_Å3_per_atom": 14.6, "magnetic_order": "none", "formation_energy_with_spin_orbit_eV_per_atom": -0.967, "band_gap_with_spin_orbit_eV": 0.0, "states_at_fermi_level_with_spin_orbit_per_eV_per_atom": 0.17, "dimensions_of_bonding": 3, "is_polar": true, "nearest_neighbours_Å": {"Pt–Al": 2.6, "Pt–Ga": 2.61}, "neighbours": {"Pt1": "6 Al at 2.61 Å, 1 Ga at 2.64 Å and 6 Pt (3 at 3.01 and 3 at 3.03 Å)", "Pt2": "5 Al (2 at 2.60, 2 at 2.62 and 1 at 2.64 Å), 2 Ga at 2.61 and 2.63 Å and 6 Pt (3 at 3.01, 2 at 3.02 and 1 at 3.03 Å)", "Ga": "7 Pt (3 at 2.61, 3 at 2.63 and 1 at 2.64 Å) and 6 Al at 3.03 Å", "Al": "7 Pt at 2.60 to 2.64 Å, 4 Al (2 at 3.01 and 2 at 3.03 Å) and 2 Ga at 3.03 Å"}, "lowest_mixture_of_other_formulas": [{"formula": "PtAl", "space_group": "P2_13", "share_of_atoms": 0.75, "formation_energy_eV_per_atom": -1.11, "structure_is_from": "the Materials Project"}, {"formula": "PtGa", "space_group": "P6_3/mmc", "share_of_atoms": 0.25, "formation_energy_eV_per_atom": -0.708, "structure_is_from": "Alexandria"}], "energy_above_that_mixture_meV_per_atom": 10}, "notes_on_the_results": {"notes": ["The relaxed crystal is itself among the listed phases, one from OQMD.", "No lower state came from starting with parallel spins.", "Its electrons could fill whole bands, but these overlap the next by at least 1.22 eV."]}, "run_times": {"relaxation_and_ground_state": ["The learned potential PET-MAD, first guess at the structure, which DFT may not use (8 atoms): 17 s on 4 vCPUs (AMD EPYC).", "Our DFT code, r²SCAN single point, 5 runs (8 atoms): from 8 s (250 k-points, light settings) to 21 s (686 k-points) on 4 vCPUs (AMD EPYC), summing to 70 s.", "Our DFT code, r²SCAN relaxation (8 atoms, 432 k-points, 5 steps): 10 s on 16 vCPUs (AMD EPYC).", "Our DFT code, r²SCAN single point with band energies (8 atoms, 432 k-points, bands at 342 k-points): 13 s on 16 vCPUs (AMD EPYC).", "Our DFT code, r²SCAN single point with density of states (8 atoms, 175 k-points, 1,400-point k-mesh for the density of states): 11 s on 16 vCPUs (AMD EPYC).", "Our DFT code, r²SCAN+SOC single point with density of states (8 atoms, 175 k-points, 1,400-point k-mesh for the density of states): 27 s on 16 vCPUs (AMD EPYC).", "Together these used 22 vCPU-minutes."]}}